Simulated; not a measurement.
{"formula": "TaNiAs2", "space_group": "P-3m1", "property": "relaxed structure and formation energy", "method": {"name": "r²SCAN", "program": "dft", "known_error": "On compounds other than oxides and halides in our tests, it missed measured formation enthalpies by 0.06 eV per atom and volumes by 1.6% on average. Its competing phases and elements may have used any of our builds. Put on one zero, their energies agreed within 0.13 meV per atom in nine of ten, but about one magnetic run in fifty ended in another state."}, "notes": ["A learned potential took the relaxation's first steps, and DFT finished it. No distortion of lower symmetry was looked for, except any that an order of spins or orbitals brings, so the crystal may be unstable against one.", "The values with spin–orbit coupling rest on a further run, with no atom moved. All the others leave it out.", "The hull is built from a list of measured and predicted phases of these elements, in the same method. Most of those were relaxed by a learned potential and then loosely by DFT, which in a few left the potential's cell as it was.", "In our tests the cohesive energies of 22 transition metals missed by 0.4 eV per atom on average, and a compound carries its elements' errors in proportion.", "The states at the Fermi level are averaged over about 0.1 eV.", "The formation energy is relative to bcc Ta, ferromagnetic fcc Ni and black As (not its usual form)."], "structure": {"cell": {"a": 3.526, "c": 5.875}, "sites": [["Ta", "1a", 0, 0, 0], ["Ni", "1b", 0, 0, 0.5], ["As", "2d", "1/3", "2/3", 0.2817]], "relaxed_in": "r²SCAN", "before_relaxation": {"source": "a calculated one from the Alexandria database", "space_group": "P-3m1", "cell": {"a": 3.545, "c": 5.933}, "sites": [["Ta", "1a", 0, 0, 0], ["Ni", "1b", 0, 0, 0.5], ["As", "2d", "1/3", "2/3", 0.2826]]}}, "values": {"formation_energy_eV_per_atom": -0.45, "energy_above_hull_meV_per_atom": 25, "cohesive_energy_eV_per_atom": 5.04, "band_gap_eV": 0.0, "states_at_fermi_level_per_eV_per_atom": 0.49, "unenhanced_sommerfeld_coefficient_mJ_per_K2_per_mol_of_atoms": 1.17, "density_g_per_cm3": 10.23, "volume_Å3_per_atom": 15.81, "magnetic_order": "none", "formation_energy_with_spin_orbit_eV_per_atom": -0.447, "band_gap_with_spin_orbit_eV": 0.0, "states_at_fermi_level_with_spin_orbit_per_eV_per_atom": 0.5, "dimensions_of_bonding": 3, "is_polar": false, "nearest_neighbours_Å": {"Ni–As": 2.41, "Ta–As": 2.62}, "neighbours": {"Ta": "6 As at 2.62 Å, 2 Ni at 2.94 Å and 6 Ta at 3.53 Å [TaAs₆ octahedron, angles 84 to 96°]", "Ni": "6 As at 2.41 Å and 2 Ta at 2.94 Å [NiAs₆ octahedron, angles 86 to 94°]", "As": "3 Ni at 2.41 Å and 3 Ta at 2.62 Å"}, "shortest_distances_of_other_pairs_Å": {"Ni–Ni": 3.53}, "lowest_mixture_of_other_formulas": [{"formula": "Ni11As8", "space_group": "P4_12_12", "share_of_atoms": 0.432, "formation_energy_eV_per_atom": -0.309, "structure_is_from": "the Materials Project"}, {"formula": "TaAs", "space_group": "I4_1md", "share_of_atoms": 0.364, "formation_energy_eV_per_atom": -0.636, "structure_is_from": "the Materials Project"}, {"formula": "TaAs2", "space_group": "C2/m", "share_of_atoms": 0.204, "formation_energy_eV_per_atom": -0.537, "structure_is_from": "the Materials Project"}], "energy_above_that_mixture_meV_per_atom": 25}, "notes_on_the_results": {"notes": ["Through its 6 As, Ta shares faces with 2 Ni, edges with 6 Ta, and corners with 12 Ni. Through its 6 As, Ni shares faces with 2 Ta, edges with 6 Ni, and corners with 12 Ta.", "Another structure of this formula, one built by analogy with a form of NbNiAs₂, in space group Pnma, lies 4 meV per atom below the crystal, which counts as a tie, and its volume is about 3% smaller.", "No lower state came from starting with parallel or opposed spins."]}, "run_times": {"relaxation_and_ground_state": ["The learned potential PET-OMat, first guess at the structure, which DFT may not use (4 atoms): 9 s on 4 vCPUs (Intel Xeon).", "r²SCAN single point, 6 runs: from 8 s (4 atoms, 600 k-points, light settings) to 13 s (4 atoms, 600 k-points, spin-polarised, light settings) on 4 vCPUs, summing to 63 s.", "r²SCAN single point, 2 runs (8 atoms, 300 k-points, spin-polarised, light settings): 8 to 15 s each on 16 vCPUs.", "r²SCAN relaxation (4 atoms, 756 k-points, 5 steps): 16 s on 4 vCPUs (Intel Xeon).", "r²SCAN relaxation (4 atoms, 3,600 k-points, 5 steps): 16 s on 16 vCPUs (Intel Xeon).", "r²SCAN single point with band energies (4 atoms, 847 k-points, bands at 348 k-points): 15 s on 4 vCPUs (Intel Xeon).", "r²SCAN single point with density of states (4 atoms, 2,560 k-points): 28 s on 4 vCPUs (Intel Xeon).", "r²SCAN+SOC single point with density of states (4 atoms, 2,560 k-points): 38 s on 16 vCPUs (Intel Xeon).", "Together these used 29 vCPU-minutes."]}}